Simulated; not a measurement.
{"formula": "InGaN2", "space_group": "Pmc2_1", "property": "point defect", "of": {"defect": "Si on Ga's site"}, "method": {"name": "DD-RSH-CAM supercell at one k-point, with the atoms held where r²SCAN left them after a search in PBEsol, and corrected for its size", "program": "VASP 6.6.1, with our DFT code for the band gap and the permittivities, and pydefect 0.10.1 for the correction", "known_error": "Seventeen donors' levels were 0.19 eV from measured ones on average, but the six deeper than 0.1 eV were 0.4 off and the worst 1.7."}, "notes": ["Charges from +1 to −1 were calculated, in a supercell of 64 atoms whose images lie 10.4 Å apart. There, at one mean-value k-point, away from Γ, VASP relaxed eight defect structures with PBEsol, and then, with r²SCAN, the best at each charge that the defect held. A relaxation stops, often at its first step in the second functional, once it is predicted to gain under 4 meV more in the first or 8 meV in the second, and that gain is counted. One that runs out of steps may have up to 50 meV left. The size correction (after Kumagai and Oba) uses a static permittivity of 11.2 to 12.4 by axis.", "A DX centre isn't ruled out, since the search has missed that deep state of charge −1 in other such donors. Only the nearest neighbours are listed, so longer bonds may be left out.", "A shallow level's depth isn't the hybrid's own, since the model takes its mass and permittivity from the study in r²SCAN."], "caution": "Some of these results are doubtful; see the notes after them.", "values": {"host_band_gap_eV": 1.72, "stable_charges": [1, 0], "transition_levels": [{"charges": "+1/0", "above_valence_band_eV": 1.71, "below_conduction_band_eV": 0.01, "kind": "shallow donor"}]}, "structure": {"cell": {"a": 3.344, "b": 5.855, "c": 5.452}, "sites": [["In", "2a", 0, 0.1736, 0], ["Ga", "2b", 0.5, 0.3394, 0.499], ["N", "2a", 0, 0.1838, 0.6014], ["N", "2b", 0.5, 0.3573, 0.1423]], "relaxed_in": "r²SCAN", "starting_structure": "an ordered model of a disordered alloy, made by putting other elements into a structure from the Materials Project or the Crystallography Open Database and relaxing it with the learned potential PET-OMat"}, "ground_state": {"method": "r²SCAN", "program": "our DFT code", "energy_above_hull_meV_per_atom": 33, "magnetic_order": "none"}, "notes_on_the_results": {"notes": ["VASP then ran DD-RSH-CAM on two of the defect's structures and on the perfect cell, with the atoms held. Those are the states that were stable in r²SCAN or might become so, and the hybrid hasn't tested any other charge. The valence-band top is the perfect cell's highest level, moved by r²SCAN's step from its k-point to the true top, and the gap of 1.7 eV is DD-RSH-CAM's by our DFT code. DD-RSH-CAM's share of exact exchange falls from 100% at short range to 15% at long range, which is the inverse of the crystal's electronic permittivity, and is half way between at 0.3 Å.", "As the Fermi level rises through the gap, the defect's charge goes from +1 to 0. (+1/0) is shallow: no deeper state of its electron was found, and a hydrogen-like model with a calculated band mass of 0.12 free-electron masses binds it by roughly 0.012 eV. No negative state was found to be stable in the gap.", "Counting from the valence-band top, the study from r²SCAN's energies, in HSE06's gap of 1.6 eV, has (+1/0) shallow, about 0.012 eV from the conduction-band bottom by a hydrogen-like model.", "At a charge of +1, it has 4 N at 1.76 to 1.80 Å, where Ga had 4 N at 1.94 to 1.98 Å.", "In DD-RSH-CAM some of the charge is in a band at a charge of 0, so that state is left out.", "These further numbers aren't settled. A state at a charge of 0 isn't counted, since some of the charge is in a band. If it is counted, then by DD-RSH-CAM's own states, at +1 and 0, (+1/0) lies 0.81 eV inside the conduction band. The energy of so spread an electron depends on the cell. At its one k-point, the perfect crystal's lowest empty level lies 1.32 eV above the conduction-band bottom, and the electron gains up to 0.29 eV by exchange with itself.", "The remaining notes are on the crystal's structure and ground state.", "At its size, the gap in r²SCAN is typically 20 to 40% too narrow, by our tests, and can be under half the real one."]}, "run_times": {"this_property": ["Our DFT code, r²SCAN DFPT permittivity and Born charges with their ground state (8 atoms, 224 k-points, further k-points of its own for the field's response): 18 s on 16 vCPUs (AMD EPYC).", "Our DFT code, RPA@r²SCAN dielectric matrix at one q-point with its ground state (8 atoms, 4 k-points, 958 empty bands, 150 eV screening cutoff): 11 s on 16 vCPUs (AMD EPYC).", "Our DFT code, DD-RSH-CAM single point (8 atoms, 160 k-points): 33 s on 16 vCPUs (AMD EPYC).", "Our DFT code, r²SCAN single point (8 atoms, 90 k-points): 5 s on 4 vCPUs (AMD EPYC).", "Our DFT code, HSE06 single point (8 atoms, 160 k-points): 19 s on 16 vCPUs (AMD EPYC).", "Our DFT code, r²SCAN single point with band energies (8 atoms, 250 k-points, bands at 4 k-points): 8 s on 4 vCPUs (AMD EPYC).", "Our DFT code, r²SCAN DFPT Γ-point phonons, permittivity and Born charges with their ground state (8 atoms, 224 k-points, further k-points of its own for the field's response): 33 s on 16 vCPUs (AMD EPYC).", "pydefect, finite-size charge corrections, 8 runs: 3 s each on 4 vCPUs (AMD EPYC), summing to 24 s.", "Its runs, timed or not, include those on the perfect crystal, and the semilocal search for the defect's structures."]}}